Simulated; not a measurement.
{"formula": "Na3CuSb3", "space_group": "C2/m", "property": "Mössbauer parameters", "of": {"nucleus": "121Sb"}, "method": {"name": "r²SCAN+rVV10", "program": "dft", "known_error": "In our tests its isomer shifts missed 16 measured ones by 0.5 mm/s on average, and its quadrupole couplings missed 83 measured ones of various elements, three of them Sb's, by 10% in the median."}, "notes": ["The parameters are for atoms at rest. Velocities are for the γ ray of 37.13 keV. The coupling is eQVzz, for the ground level's tabulated quadrupole moment Q of −543 mb (Stone, IAEA, INDC(NDS)-0833, 2021). A site's number counts its element's sites in the structure's order.", "The isomer shift is against InSb, from the density at the nucleus by a straight line that is fitted to the measured shifts of 16 sites. In our tests that line put InSb itself at +0.47 mm/s, and not at zero. How well it ranks similar crystals hasn't been tested.", "Spin–orbit coupling is left out, which can move the gradients at and beside Sb. In our tests it moved some heavy elements' by next to nothing, and Bi's in Bi₂Se₃ by over half.", "Where the asymmetry is near 1, the signs and Vzz's axis say little."], "structure": {"cell": {"a": 11.144, "b": 4.638, "c": 14.754, "beta": 110.53}, "sites": [["Na", "4i", 0.0237, 0, 0.3814], ["Na", "4i", 0.0906, 0, 0.9136], ["Na", "4i", 0.2494, 0, 0.233], ["Cu", "4i", 0.256, 0, 0.5974], ["Sb", "4i", 0.3617, 0, 0.4582], ["Sb", "4i", 0.3803, 0, 0.9222], ["Sb", "4i", 0.4538, 0, 0.7564]], "relaxed_in": "r²SCAN+rVV10", "starting_structure": "a calculated one from the Alexandria database"}, "values": {"sites": {"Sb1": {"isomer_shift_mm_per_s": 0.09, "quadrupole_coupling_mm_per_s": -10.67, "Vzz_1e21_V_per_m2": 24.3, "asymmetry": 0.05, "Vzz_axis": "towards a neighbouring Sb"}, "Sb2": {"isomer_shift_mm_per_s": -0.63, "quadrupole_coupling_mm_per_s": 12.72, "Vzz_1e21_V_per_m2": -29.0, "asymmetry": 0.82, "Vzz_axis": "along b"}, "Sb3": {"isomer_shift_mm_per_s": -0.15, "quadrupole_coupling_mm_per_s": -15.83, "Vzz_1e21_V_per_m2": 36.1, "asymmetry": 0.09, "Vzz_axis": "towards a neighbouring Sb"}}, "mean_isomer_shift_mm_per_s": -0.23}, "ground_state": {"method": "r²SCAN+rVV10", "program": "dft", "energy_above_hull_meV_per_atom": 28, "magnetic_order": "none"}, "notes_on_the_results": {"notes": ["By Löwdin's projections, Sb1's valence shell holds 1.74 s and 4.00 p electrons, of which the p orbital along the axis of Vzz holds 1.08 electrons, and the two across it 1.46 each on average; Sb2's valence shell holds 1.72 s and 3.79 p electrons, of which the p orbital along the axis of Vzz holds 1.57 electrons, and the two across it 1.11 each on average; Sb3's valence shell holds 1.74 s and 4.07 p electrons, of which the p orbital along the axis of Vzz holds 1.00 electrons, and the two across it 1.54 each on average. These counts move charge from anions to cations, so they compare only between sites with like neighbours, and to about 0.03 electron. In our tests such counts followed large changes of a gradient, but not always those of about 10%. In a few test crystals an s electron was worth about −19 mm/s of shift, and a p electron +1."]}, "run_times": {"this_property": ["r²SCAN+rVV10 single point with electric field gradients, 2 runs (14 atoms): 42 s (288 k-points) and 51 s (576 k-points) on 16 vCPUs (Intel Xeon).", "r²SCAN+rVV10 single point (14 atoms, 288 k-points): 14 s on 16 vCPUs (AMD EPYC).", "Together these used 29 vCPU-minutes."]}}